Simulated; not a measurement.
{"formula": "Y2AuZn", "space_group": "P4/mmm", "property": "Bader charges", "method": {"name": "r²SCAN, with Bader's analysis of the density", "program": "our DFT code", "known_error": "In our tests on over 100 crystals, our DFT code's and VASP's mean charges of an element differed by 0.01 e in the median, and by about 0.3 e at most, in perchlorates, where our DFT code's match a calculation with all the electrons."}, "notes": ["A Bader charge is not an oxidation state: in a salt it's usually smaller, and in an alloy it also counts how the atoms share the space.", "Our own script averages the atoms' charges, and gives any maximum of the density on a bond between two like atoms of a non-metal or metalloid to those atoms.", "Electrons between the atoms, as in an electride, count as an atom's unless the density has a maximum there.", "The values leave out spin–orbit coupling."], "structure": {"cell": {"a": 3.594, "c": 7.053}, "sites": [["Y", "2g", 0, 0, 0.2507], ["Au", "1c", 0.5, 0.5, 0], ["Zn", "1d", 0.5, 0.5, 0.5]], "relaxed_in": "r²SCAN", "starting_structure": "a calculated one from the Open Quantum Materials Database"}, "values": {"mean_charges_e": {"Y": 1.61, "Au": -1.84, "Zn": -1.38}, "mean_basin_volumes_Å3": {"Y": 16.5, "Au": 31.2, "Zn": 26.8}}, "ground_state": {"method": "r²SCAN", "program": "our DFT code", "energy_above_hull_meV_per_atom": 16, "magnetic_order": "none"}, "run_times": {"this_property": ["Our DFT code, r²SCAN single point with Bader charges (4 atoms, 2,366 k-points): 18 s on 4 vCPUs (AMD EPYC)."]}}